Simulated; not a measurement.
{"material": "amorphous Ge₄₇Te₂₇Se₂₆", "nominal_atomic_percent": {"Ge": 47.0, "Se": 26.0, "Te": 27.0}, "how_its_cells_were_made": "A learned potential (a NEP) cooled 6 melts of about 100 atoms (starting temperature 1200 K) at 0.7 to 2.1 K/ps, under 0.3 GPa, and another, PET-MAD, annealed them. VASP, in r²SCAN+rVV10 without spin, then relaxed each glass's atoms and volume at 0 K. The melts were cooled under a load, which was chosen to bring six trial glasses near their measured densities. So fast a quench leaves more disorder than a real glass has, and the composition may really crystallise or unmix.", "cell": "Number 1 of 6. One cell's values scatter about the glass's.", "atoms_in_the_cell": {"Ge": 47, "Se": 26, "Te": 27}, "structure": {"method": "A learned potential's quench, last relaxed in r²SCAN+rVV10 by our DFT code.", "cubic_cell_side_angstrom": 14.354, "positions_angstrom": {"Ge": [[6.43, 4.35, 0.04], [6.92, 6.65, 5.3], [9.55, 9.59, 2.73], [0.81, 0.04, 6.98], [4.82, 5.39, 3.5], [3.07, 8.95, 12.43], [10.28, 6.74, 8.38], [2.36, 3.13, 8.86], [4.61, 2.69, 13.48], [2.24, 7.66, 1.49], [9.43, 8.73, 13.25], [3.76, 12.8, 12.14], [4.32, 5.03, 5.97], [9.16, 13.42, 6.1], [13.32, 11.61, 12.08], [1.73, 0.18, 11.85], [10.3, 8.88, 9.64], [10.49, 2.66, 8.75], [14.16, 10.66, 3.46], [12.63, 12.67, 4.53], [0.87, 8.84, 10.48], [6.9, 0.12, 11.6], [11.56, 9.78, 6.2], [7.57, 2.42, 5.56], [0.28, 4.66, 3.89], [4.69, 7.52, 2.16], [10.3, 0.71, 11.65], [6.07, 5.92, 10.78], [0.37, 6.65, 7.57], [13.98, 0.82, 10.52], [9.75, 3.8, 5.13], [13.29, 8.64, 14.3], [5.9, 8.11, 0.09], [4.06, 6.68, 9.29], [9.93, 7.77, 6.15], [2.49, 12.8, 4.4], [13.6, 8.23, 3.79], [4.14, 13.7, 5.92], [9.15, 13.21, 0.34], [10.72, 0.84, 3.68], [5.47, 11.19, 3.52], [7.88, 2.48, 11.28], [1.45, 11.05, 7.83], [4.75, 1.67, 2.72], [13.25, 1.24, 13.89], [0.66, 2.27, 1.12], [12.49, 8.47, 10.85]], "Se": [[12.0, 13.73, 2.35], [1.39, 6.97, 3.66], [14.2, 9.12, 8.13], [12.15, 7.75, 1.97], [1.02, 11.34, 10.78], [8.16, 7.36, 0.39], [4.66, 9.0, 4.01], [8.76, 12.99, 12.16], [0.19, 13.51, 13.49], [7.66, 8.51, 6.65], [8.45, 0.21, 3.89], [11.48, 0.29, 5.88], [9.29, 6.17, 4.39], [4.85, 1.48, 5.22], [10.93, 0.71, 14.05], [2.99, 14.09, 7.97], [8.14, 2.78, 13.71], [1.7, 10.66, 5.09], [13.82, 12.57, 7.55], [10.96, 3.11, 3.08], [10.4, 11.19, 4.47], [12.97, 2.55, 11.81], [11.48, 3.77, 6.76], [3.87, 7.18, 6.93], [3.8, 12.59, 2.45], [10.26, 10.72, 8.12]], "Te": [[2.11, 3.68, 6.21], [10.58, 10.75, 0.34], [5.4, 13.01, 10.04], [1.23, 10.07, 1.22], [9.02, 4.8, 9.63], [1.96, 2.66, 13.03], [12.79, 6.35, 5.4], [2.94, 3.79, 2.44], [8.13, 9.28, 11.09], [5.37, 0.09, 13.8], [0.72, 6.37, 14.0], [13.55, 4.61, 1.18], [0.73, 0.35, 4.33], [1.81, 5.52, 10.11], [5.21, 3.24, 10.87], [6.64, 4.61, 7.2], [11.27, 6.98, 12.74], [5.93, 11.83, 6.05], [8.32, 1.18, 7.85], [4.38, 6.54, 12.91], [14.12, 2.15, 8.25], [7.4, 11.14, 1.85], [3.82, 9.23, 9.85], [12.68, 6.11, 9.38], [5.04, 10.42, 13.64], [6.74, 3.73, 2.72], [12.04, 13.41, 10.34]]}}, "density": {"method": "The volume that VASP's r²SCAN+rVV10 gave after the learned potential's quench.", "known_error": "It was about 4% under the measured density in 32 chalcogenide glasses and films.", "g_per_cm3": 5.0}, "thermal_conductivity": {"method": "Calculated by the harmonic theory of Allen and Feldman, in r²SCAN+rVV10 without spin, by our plane-wave PAW DFT code. That relaxed the cell's atoms again at its volume, to 0.003 eV/Å, and found its force constants by perturbation theory, at 300 eV and Γ. They were interpolated to 4×4×4 wavevectors. The long-ranged forces of the Born charges are left out in this cell, where the filled and empty levels at that k-point, which may be a defect's, lie within 0.5 eV, and the levels there are smeared by 0.05 eV. A mode's diffusivity sums its couplings to the others by the heat flux, and we gave that sum's delta function a Gaussian's standard deviation of 0.37 meV, which is four spacings of the lower half of the modes. The modes have Bose–Einstein statistics, and the structure is frozen at every temperature. Anharmonicity, the long free paths of sound waves, any electrons' heat and a film's interfaces are left out.", "known_error": "It usually reads low, and it failed its check on changes. For about 35 chalcogenide glasses and films at room temperature, it gave a median of about 0.75 of the measured value, and 0.6 to 1.15 for eight in ten. Most bulk selenides read about 0.7, as did Ge₂Sb₂Te₅, the best-measured film, while one laboratory's films and two Te-rich glasses mostly read high. It followed the changes among bulk Ge–Ga–Se glasses, but among like tellurides it did worse than assuming none. Other temperatures are unchecked, and many such glasses soften or crystallise below 600 K.", "at_300_k_w_per_m_k": 0.163, "along_x_y_and_z_at_300_k_w_per_m_k": [0.172, 0.163, 0.153], "by_temperature_w_per_m_k": {"100 K": 0.148, "150 K": 0.157, "200 K": 0.16, "250 K": 0.162, "300 K": 0.163, "400 K": 0.164, "500 K": 0.164, "600 K": 0.164}}, "notes_on_the_results": {"remarks": ["1 of the 6 melts showed Bragg peaks at first, and ended amorphous only when cooled again, faster."]}, "run_times": ["r²SCAN+rVV10 relaxation, perturbation theory and Allen–Feldman sums in our DFT code (100 atoms): 970 s on 16 vCPUs (AMD EPYC)."]}